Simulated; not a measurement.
{"formula": "La3Sc7Ir4", "space_group": "C2/m", "property": "relaxed structure and formation energy", "method": {"name": "r²SCAN", "program": "dft", "known_error": "On alloys and other crystals with few anions or none in our tests, it missed measured formation enthalpies by 0.05 eV per atom and volumes by 1.5% on average. Its competing phases and elements may have used any of our builds. Put on one zero, their energies agreed within 0.13 meV per atom in nine of ten, but about one magnetic run in fifty ended in another state."}, "notes": ["A learned potential took the relaxation's first steps, and DFT finished it. No distortion of lower symmetry was looked for, except any that an order of spins or orbitals brings, so the crystal may be unstable against one.", "The values with spin–orbit coupling rest on a further run, with no atom moved and the spins started along c. All the others leave it out.", "The hull is built from a list of measured and predicted phases of these elements, in the same method. Most of those were relaxed by a learned potential and then loosely by DFT, which in a few left the potential's cell as it was.", "In our tests the cohesive energies of 22 transition metals missed by 0.4 eV per atom on average, and a compound carries its elements' errors in proportion.", "The states at the Fermi level are averaged over about 0.1 eV.", "A label such as La1 counts that element's sites, in the structure's order.", "The formation energy is relative to double hcp La, hcp Sc (ferromagnetic in r²SCAN, unlike the real metal; the moments lower that metal by about 40 meV per Sc atom) and fcc Ir.", "Our list of phases has no other structure of this formula, so none was compared.", "r²SCAN can give a metal moments that are too large, or that the real one lacks, and can choose the wrong order."], "caution": "Some of these results are doubtful; see the notes after them.", "values": {"formation_energy_eV_per_atom": -0.626, "energy_above_hull_meV_per_atom": 100, "cohesive_energy_eV_per_atom": 5.52, "band_gap_eV": 0.0, "states_at_fermi_level_per_eV_per_atom": 0.94, "unenhanced_sommerfeld_coefficient_mJ_per_K2_per_mol_of_atoms": 2.22, "density_g_per_cm3": 7.67, "volume_Å3_per_atom": 23.19, "magnetic_order": "antiferromagnetic", "kind_of_order_is_decided_in_this_method": false, "net_moment_μB_per_formula_unit": 0.0, "formation_energy_with_spin_orbit_eV_per_atom": -0.624, "band_gap_with_spin_orbit_eV": 0.0, "states_at_fermi_level_with_spin_orbit_per_eV_per_atom": 0.93, "dimensions_of_bonding": 3, "is_polar": false, "nearest_neighbours_Å": {"Sc–Ir": 2.7, "La–Ir": 3.09}, "neighbours": {"La1": "6 Ir (2 at 3.16 and 4 at 3.44 Å) and 10 Sc (2 at 3.64, 4 at 3.76 and 4 at 3.84 Å)", "La2": "4 Ir (2 at 3.09 and 2 at 3.57 Å) and 10 Sc at 3.24 to 3.64 Å", "Sc1": "2 Ir at 3.01 Å, 6 Sc (4 at 3.25 and 2 at 3.41 Å) and 4 La at 3.45 Å", "Sc2": "3 Ir at 2.70 Å, 5 Sc (2 at 3.10, 2 at 3.17 and 1 at 3.41 Å) and 4 La (1 at 3.28, 2 at 3.47 and 1 at 3.64 Å)", "Sc3": "4 Ir (2 at 2.73, 1 at 2.76 and 1 at 3.03 Å), 3 Sc (1 at 3.04 and 2 at 3.20 Å) and 5 La (2 at 3.24, 1 at 3.64 and 2 at 3.84 Å)", "Sc4": "3 Ir (2 at 2.70 and 1 at 2.81 Å), 5 Sc (1 at 3.04, 2 at 3.10 and 2 at 3.25 Å) and 4 La (2 at 3.57 and 2 at 3.76 Å)", "Ir1": "6 Sc at 2.70 to 3.01 Å and 3 La (1 at 3.16 and 2 at 3.57 Å)", "Ir2": "5 Sc (3 at 2.70, 1 at 2.81 and 1 at 3.03 Å) and 4 La (2 at 3.09 and 2 at 3.44 Å)"}, "lowest_mixture_of_other_formulas": [{"formula": "Sc11Ir4", "space_group": "Fm-3m", "share_of_atoms": 0.656, "formation_energy_eV_per_atom": -0.746, "structure_is_from": "the Materials Project"}, {"formula": "La7Ir3", "space_group": "P6_3mc", "share_of_atoms": 0.306, "formation_energy_eV_per_atom": -0.635, "structure_is_from": "the Materials Project"}, {"formula": "ScIr", "space_group": "Pm-3m", "share_of_atoms": 0.038, "formation_energy_eV_per_atom": -1.122, "structure_is_from": "the Materials Project"}], "energy_above_that_mixture_meV_per_atom": 100}, "structure": {"cell": {"a": 17.06, "b": 4.413, "c": 10.846, "beta": 127.32}, "sites": [["La", "2a", 0, 0, 0], ["La", "4i", 0.3043, 0, 0.3053], ["Sc", "2c", 0, 0, 0.5], ["Sc", "4i", 0.1662, 0, 0.4222], ["Sc", "4i", 0.305, 0, 0.9705], ["Sc", "4i", 0.4941, 0, 0.7137], ["Ir", "4i", 0.1079, 0, 0.8451], ["Ir", "4i", 0.3314, 0, 0.7185]], "relaxed_in": "r²SCAN", "before_relaxation": {"source": "a calculated one from the Alexandria database", "space_group": "C2/m", "cell": {"a": 16.98, "b": 4.481, "c": 10.675, "beta": 127.06}, "sites": [["La", "2a", 0, 0, 0], ["La", "4i", 0.3084, 0, 0.3091], ["Sc", "2c", 0, 0, 0.5], ["Sc", "4i", 0.1664, 0, 0.423], ["Sc", "4i", 0.3045, 0, 0.9679], ["Sc", "4i", 0.4932, 0, 0.7124], ["Ir", "4i", 0.1079, 0, 0.8452], ["Ir", "4i", 0.3326, 0, 0.721]]}}, "notes_on_the_results": {"notes": ["The magnetic order is undecided, since the lowest states are too close to rank with confidence."]}, "run_times": {"relaxation_and_ground_state": ["The learned potential PET-MAD, first guess at the structure, which DFT may not use (14 atoms): 10 s on 4 vCPUs (Intel Xeon).", "r²SCAN single point, 2 runs (14 atoms): 11 s (96 k-points, light settings) and 26 s (36 k-points, spin-polarised) on 4 vCPUs (AMD EPYC).", "r²SCAN single point, 10 runs (spin-polarised): from 20 s (14 atoms, 96 k-points, light settings) to 2.8 min (56 atoms, 40 k-points, light settings) on 16 vCPUs (AMD EPYC), summing to 11 min.", "r²SCAN relaxation (14 atoms, 135 k-points, spin-polarised, 7 steps): 81 s on 16 vCPUs (AMD EPYC).", "r²SCAN single point with band energies (28 atoms, 160 k-points, bands at 111 k-points, spin-polarised): 2.5 min on 16 vCPUs (AMD EPYC).", "r²SCAN single point with density of states (28 atoms, 40 k-points, 320-point k-mesh for the density of states, spin-polarised): 91 s on 16 vCPUs (Intel Xeon).", "r²SCAN+SOC single point with density of states (28 atoms, 40 k-points, 320-point k-mesh for the density of states): 7.4 min on 16 vCPUs (AMD EPYC).", "Together these used 6.4 vCPU-hours."]}}